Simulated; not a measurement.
{"formula": "CsSrH2F", "space_group": "P4/mmm", "property": "effective masses", "method": {"name": "r²SCAN without spin–orbit coupling or phonons, as the bare bands' conductivity masses, averaged over each edge's carriers at 300 K", "program": "The DFT code and BoltzTraP2 26.3.1", "known_error": "In our tests against HSE06 with spin–orbit coupling, r²SCAN's mean masses were 8% off for the electrons of 12 semiconductors and 13% off for the holes of nine, which were mostly too light."}, "notes": ["A carrier's mass is the harmonic mean over directions.", "The distance to the next band is the least at one k-point, among the states within 0.1 eV of the edge.", "The remaining notes are on the crystal's structure and ground state.", "The gap in r²SCAN is typically 20 to 30% too narrow, by our tests."], "values": {"electron_mass_mₑ": 0.47, "electron_masses_by_direction_mₑ": {"in the ab plane": 0.46, "along c": 0.5}, "electron_density_of_states_mass_mₑ": 0.47, "effective_density_of_conduction_states_at_300_K_per_cm3": 8e+18, "conduction_bottom_at": "M", "distance_to_the_next_conduction_band_eV": 1.43, "hole_mass_mₑ": 1.0, "hole_masses_by_direction_mₑ": {"in the ab plane": 0.88, "along c": 1.6}, "hole_density_of_states_mass_mₑ": 1.9, "effective_density_of_valence_states_at_300_K_per_cm3": 6.5e+19, "valence_top_at": "M", "distance_to_the_next_valence_band_eV": 0.0}, "structure": {"cell": {"a": 4.845, "c": 4.767}, "sites": [["Cs", "1a", 0, 0, 0], ["Sr", "1d", 0.5, 0.5, 0.5], ["H", "2e", 0, 0.5, 0.5], ["F", "1c", 0.5, 0.5, 0]], "relaxed_in": "r²SCAN", "starting_structure": "a calculated one from the Alexandria database"}, "ground_state": {"method": "r²SCAN", "program": "dft", "energy_above_hull_meV_per_atom": 30, "magnetic_order": "none"}, "notes_on_the_results": {"notes": ["Two bands meet at the valence top, to within 5 meV."]}, "run_times": {"this_property": ["r²SCAN single point with band energies, 6 runs (5 atoms, 5×5×5 k-mesh): from 6 s (bands at 25 k-points) to 9 s (bands at 320 k-points) on 4 vCPUs (Intel Xeon), summing to 48 s.", "BoltzTraP2, band interpolation and Boltzmann transport (5 atoms, 3 bands, 441 irreducible k-points): 17 s on 4 vCPUs (Intel Xeon).", "Together these used 4.3 vCPU-minutes."]}}